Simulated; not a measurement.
{"formula": "LiB6C", "space_group": "Amm2", "property": "phonon spectrum", "method": {"name": "harmonic phonons by finite displacements in r²SCAN", "program": "The DFT code for the forces and phonopy 4.13 for the interpolation, with our own scripts for the force constants and sums", "known_error": "In our tests of r²SCAN on insulators without moments, the highest optical frequency at Γ, without any longitudinal shift, was typically 1.3% from the measured one (91 crystals) and the entropy at 298 K 1.2% (62), with nine in ten within about 6 and 4%, but one soft polar mode was 30% too low."}, "notes": ["The force constants are from frozen waves at 6 distinct wavevectors, on a superlattice that is at least 9 Å across.", "The LO–TO splitting is from Born charges and ε∞ found by perturbation theory with r²SCAN.", "On a superlattice under 10 Å across the displacements may be off by 5% or more, since it has few of the long waves on which they rest.", "The sums over the modes are given whether or not the crystal survives to each temperature, and leave out anharmonicity and thermal expansion.", "An instability between the calculated wavevectors could be missed, as could a weak one to a uniform strain.", "The Debye temperature is that of a Debye spectrum with the same mean frequency, and can lie far from the usual one, which rests on the sound waves.", "The dispersion's lines are in the reciprocal axes of the conventional cell, and run from Γ up to the wave that doubles the primitive cell. A point with * is interpolated, which is least sure for the lowest branches, and can make a real mode imaginary. At ζ = 0 the longitudinal modes have their shift for that direction. On a superlattice under 10 Å across, a low mode with * can be off by half or more, as one was in our test of HfVGe.", "Wavevectors q are in the reciprocal axes of the conventional cell. After ≡ comes the shortest equivalent one.", "The remaining notes are on the crystal's structure and ground state.", "The gap in r²SCAN is typically 20 to 30% too narrow, by our tests."], "structure": {"cell": {"a": 4.693, "b": 8.987, "c": 5.635}, "sites": [["Li", "4d", 0, 0.206, 0], ["B", "4c", 0.3171, 0, 0.0634], ["B", "4c", 0.3166, 0, 0.578], ["B", "4e", 0.5, 0.1694, 0.158], ["B", "4e", 0.5, 0.169, 0.4829], ["B", "8f", 0.1937, 0.0978, 0.3214], ["C", "4c", 0.146, 0, 0.8194]], "relaxed_in": "r²SCAN", "starting_structure": "a calculated one from the Materials Project"}, "values": {"has_imaginary_modes": false, "highest_frequency_cm-1": 1508, "optical_frequencies_at_gamma_cm-1": [265, 291, 324, 349, 471, 478, 491, 496, 498, 512, 521, 530, 532, 587, 615, 658, 661, 663, 668, 691, 704, 707, 734, 744, 776, 780, 783, 791, 800, 820, 824, 844, 854, 868, 902, 935, 937, 946, 1003, 1012, 1047, 1049, 1153, 1205, 1501], "frequencies_at_zone_boundary_cm-1": {"q = (0, 0, 1) ≡ (0, 1, 0)": [200, 240, 240, 256, 270, 277, 360, 361, 414, 462, 472, 542, 548, 560, 590, 592, 600, 617, 632, 646, 668, 669, 699, 702, 705, 724, 736, 738, 740, 768, 794, 804, 811, 815, 842, 851, 898, 902, 927, 953, 962, 1010, 1023, 1042, 1052, 1160, 1205, 1500], "q = (0, 1/2, 1/2)": [217, 252, 260, 264, 324, 342, 379, 391, 421, 464, 492, 496, 529, 530, 573, 587, 598, 614, 623, 629, 637, 644, 697, 699, 737, 737, 746, 756, 764, 789, 790, 795, 806, 834, 845, 850, 885, 893, 920, 927, 957, 1007, 1010, 1041, 1046, 1159, 1216, 1500], "q = (1/2, 0, 0)": [221, 276, 297, 298, 302, 325, 406, 408, 443, 490, 497, 517, 521, 530, 544, 548, 561, 576, 594, 626, 644, 666, 697, 701, 711, 715, 727, 740, 750, 773, 775, 812, 817, 842, 845, 864, 881, 929, 932, 933, 983, 984, 1012, 1017, 1126, 1130, 1192, 1508], "q = (1/2, 0, 1) ≡ (1/2, 1, 0)": [232, 255, 263, 305, 340, 364, 425, 429, 430, 465, 491, 501, 511, 543, 571, 582, 589, 599, 606, 647, 648, 652, 656, 676, 685, 692, 744, 746, 758, 759, 774, 797, 832, 833, 845, 851, 869, 906, 947, 952, 972, 1000, 1021, 1033, 1123, 1129, 1195, 1508], "q = (1/2, 1/2, 1/2)": [260, 287, 288, 333, 358, 373, 385, 431, 440, 447, 467, 510, 552, 565, 567, 584, 590, 614, 618, 632, 639, 657, 668, 676, 704, 705, 717, 730, 746, 771, 778, 783, 796, 831, 840, 847, 897, 912, 916, 939, 979, 988, 1012, 1013, 1130, 1147, 1195, 1499]}, "dispersion_cm-1": {"(ζ, 0, 0)": {"ζ = 0": [0, 0, 0, 265, 324, 327, 349, 471, 478, 491, 496, 498, 513, 521, 530, 532, 587, 615, 658, 661, 663, 668, 693, 704, 707, 734, 744, 776, 780, 783, 791, 800, 820, 824, 844, 854, 868, 902, 935, 937, 946, 1003, 1012, 1048, 1049, 1153, 1205, 1501], "ζ = 1/4*": [134, 181, 260, 266, 322, 339, 339, 440, 454, 476, 505, 512, 522, 524, 530, 548, 582, 587, 632, 634, 645, 663, 696, 709, 725, 738, 744, 746, 761, 770, 799, 806, 808, 832, 855, 858, 872, 918, 935, 942, 947, 999, 1007, 1016, 1104, 1144, 1198, 1505], "ζ = 1/2": [221, 276, 297, 298, 302, 325, 406, 408, 443, 490, 497, 517, 521, 530, 544, 548, 561, 576, 594, 626, 644, 666, 697, 701, 711, 715, 727, 740, 750, 773, 775, 812, 817, 842, 845, 864, 881, 929, 932, 933, 983, 984, 1012, 1017, 1126, 1130, 1192, 1508]}, "(0, ζ, 0)": {"ζ = 0": [0, 0, 0, 265, 291, 324, 352, 478, 479, 496, 497, 498, 512, 521, 532, 533, 587, 630, 658, 661, 663, 668, 691, 704, 707, 734, 748, 776, 780, 783, 791, 800, 824, 825, 844, 854, 868, 902, 935, 939, 946, 1003, 1012, 1047, 1049, 1153, 1205, 1501], "ζ = 1/2*": [130, 145, 213, 264, 275, 304, 360, 403, 417, 474, 478, 525, 537, 546, 563, 590, 590, 630, 637, 640, 665, 684, 700, 709, 713, 721, 741, 759, 764, 766, 796, 802, 802, 820, 842, 857, 887, 901, 933, 950, 951, 1006, 1017, 1045, 1049, 1156, 1205, 1501], "ζ = 1": [200, 240, 240, 256, 270, 277, 360, 361, 414, 462, 472, 542, 548, 560, 590, 592, 600, 617, 632, 646, 668, 669, 699, 702, 705, 724, 736, 738, 740, 768, 794, 804, 811, 815, 842, 851, 898, 902, 927, 953, 962, 1010, 1023, 1042, 1052, 1160, 1205, 1500]}, "(0, 0, ζ)": {"ζ = 0": [0, 0, 0, 265, 291, 333, 349, 471, 478, 491, 496, 501, 512, 521, 530, 534, 587, 615, 658, 662, 663, 668, 691, 704, 707, 734, 744, 776, 783, 783, 791, 800, 820, 824, 844, 854, 868, 902, 935, 937, 946, 1003, 1012, 1047, 1049, 1157, 1205, 1501], "ζ = 1/2*": [192, 253, 262, 281, 322, 343, 386, 392, 410, 439, 500, 510, 511, 542, 576, 594, 597, 612, 620, 639, 652, 667, 682, 688, 711, 734, 751, 757, 763, 767, 790, 806, 830, 837, 844, 846, 879, 893, 921, 928, 956, 1008, 1009, 1041, 1046, 1159, 1216, 1500], "ζ = 1": [200, 240, 240, 256, 270, 277, 360, 361, 414, 462, 472, 542, 548, 560, 590, 592, 600, 617, 632, 646, 668, 669, 699, 702, 705, 724, 736, 738, 740, 768, 794, 804, 811, 815, 842, 851, 898, 902, 927, 953, 962, 1010, 1023, 1042, 1052, 1160, 1205, 1500]}}, "density_of_states": {"bin_width_cm-1": 100, "percent_of_modes": [0, 1, 7, 7, 8, 12, 15, 16, 11, 9, 6, 4, 1, 0, 0, 2]}, "mean_frequency_cm-1": 702, "mean_frequency_by_element_cm-1": {"Li": 391, "B": 730, "C": 841}, "debye_temperature_of_the_mean_frequency_K": 1346, "widest_gap_cm-1": 283, "branch_groups": [{"branches": 46, "range_cm-1": [0, 1160], "kinetic_energy_percent": {"B": 77, "Li": 13}}, {"branches": 1, "range_cm-1": [1192, 1216], "kinetic_energy_percent": {"C": 57, "B": 43}}, {"branches": 1, "range_cm-1": [1499, 1508], "kinetic_energy_percent": {"C": 98}}], "zero_point_energy_meV_per_atom": 130.5, "vibrational_free_energy_meV_per_atom": {"50 K": 130, "100 K": 130, "200 K": 129, "298 K": 124, "600 K": 88, "1000 K": -7}, "vibrational_entropy_J_per_K_mol_atoms": {"50 K": 0.0, "100 K": 0.4, "200 K": 2.7, "298 K": 6.2, "600 K": 17.1, "1000 K": 28.0}, "isochoric_heat_capacity_J_per_K_mol_atoms": {"50 K": 0.1, "100 K": 1.3, "200 K": 6.2, "298 K": 11.2, "600 K": 19.5, "1000 K": 22.7}, "isochoric_specific_heat_at_298_K_J_per_g_K": 1.07, "mean_on_site_force_constant_N_per_m": {"Li": 70, "B": 370, "C": 612}, "rms_displacement_along_one_axis_at_298_K_Å": {"Li": 0.105, "B": 0.056, "C": 0.055}, "rms_displacement_along_one_axis_at_0_K_Å": {"Li": 0.083, "B": 0.05, "C": 0.047}, "rms_displacement_by_axis_at_298_K_Å": {"Li": {"a": 0.124, "b": 0.091, "c": 0.098}, "B": {"a": 0.055, "b": 0.058, "c": 0.055}, "C": {"a": 0.049, "b": 0.066, "c": 0.049}}}, "ground_state": {"method": "r²SCAN", "program": "dft", "energy_above_hull_meV_per_atom": 0, "magnetic_order": "none"}, "notes_on_the_results": {"notes": ["The optical frequencies at Γ are without the shift of the longitudinal modes, which takes none above the highest.", "The zone's boundary is listed only where a wave doubles the cell. The softest mode there has 65% of its kinetic energy on B, 20% on C and 15% on Li, and moves the atoms mostly along a. Li moves furthest."]}, "run_times": {"this_property": ["r²SCAN single point (16 atoms, 256 k-points): 21 s on 4 vCPUs (AMD EPYC).", "r²SCAN single point, 125 runs: from 7 s (16 atoms, 256 k-points) to 16 s (32 atoms, 128 k-points) on 16 vCPUs (AMD EPYC), summing to 24 min.", "r²SCAN DFPT permittivity and Born charges with their ground state (16 atoms, 120 k-points, further k-points of its own for the field's response): 18 s on 16 vCPUs (AMD EPYC).", "phonopy, phonon spectrum and thermal properties from given force constants (16 atoms): 12 s on 4 vCPUs (Intel Xeon).", "phonopy, phonon density of states from given force constants (16 atoms): 7 s on 4 vCPUs (Intel Xeon).", "phonopy, phonon dispersion from given force constants (16 atoms): 2 s on 4 vCPUs (Intel Xeon).", "Together these used 6.5 vCPU-hours."]}}